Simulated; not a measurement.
{"formula": "FeNiCu", "space_group": "P4/nmm", "property": "magnetocrystalline anisotropy and orbital moments", "method": {"name": "r²SCAN with spin–orbit coupling, in the projected form, by second variation, summed by tetrahedra", "program": "dft", "known_error": "On 20 ferromagnetic metals in our tests, given their measured structures and orders, it had the measured easy direction for 16 and the anisotropy constant within a factor of two for 10, but another order can reverse its sign. r²SCAN has no unique form for spins that can tilt. On 60 random magnets with small cells, in the DFT code but with smearing, older PAW data and coarser k-meshes, the spin–orbit part in its multicollinear form, which we trust less, differed from the projected form's by a median of 21%, and had the other sign for 6. In the projected form, second variation came within 10% of self-consistent runs for 56 of the 58 of those that had both."}, "notes": ["These values belong to the calculated collinear order, which may well not be the real one, and another order would have others.", "In the calculated order, spins are parallel out to 5.59 Å, and opposed in all of the Ni–Ni pairs at 5.64 Å and in none of the Fe–Fe pairs at 5.64 Å. The real crystal's pattern can be another.", "The anisotropy is for 0 K, and includes the dipolar energy. We haven't tested the orbital moments against measurements.", "The remaining notes are on the crystal's structure and ground state.", "r²SCAN puts the magnetic metals Cr, Fe and Co too low in energy beside many of their compounds, so one that has been made can seem unstable, most of all where that element is among its competing phases.", "r²SCAN can give a metal moments that are too large, or that the real one lacks, and can choose the wrong order."], "caution": "The crystal's structure or ground state is in some doubt; see the notes after the results.", "values": {"anisotropy_constant_MJ_per_m3": -1.29, "anisotropy_energy_meV_per_magnetic_atom": -0.14, "easy_plane_at_right_angles_to": "c", "direction_is_clear_of_the_k_point_error": true, "orbital_moments_μB": {"spins along c": {"Fe": 0.053, "Ni": 0.035, "Cu": 0.002}, "spins along a": {"Fe": 0.052, "Ni": 0.043, "Cu": 0.0}}}, "structure": {"origin_choice": 2, "cell": {"a": 2.499, "c": 10.815}, "sites": [["Fe", "2c", 0.25, 0.25, 0.0895], ["Ni", "2c", 0.25, 0.25, 0.7478], ["Cu", "2c", 0.25, 0.25, 0.4165]], "relaxed_in": "r²SCAN", "starting_structure": "a calculated one from the Alexandria database"}, "ground_state": {"method": "r²SCAN", "program": "dft", "energy_above_hull_meV_per_atom": 74, "magnetic_order": "antiferromagnetic", "kind_of_order_is_decided_in_this_method": false}, "notes_on_the_results": {"notes": ["Spin–orbit coupling is added to the collinear state by second variation. In r²SCAN the spin moments within atomic spheres are Fe ±2.92, Ni ±0.59 μB. The magnetic atoms are taken to be those of Fe and Ni.", "The spins lie in the plane at right angles to c. Along c they cost 0.136 meV per magnetic atom more, so K = −1.29 MJ/m³, to within about 0.01 from the k-points and how they are summed.", "In meV per magnetic atom, the energy along a less that along c is made of −0.023 from spin–orbit coupling in second variation with smearing, −0.002 from removing the smearing and −0.111 from the dipolar fields between the atoms (without a sample's shape). Half the change in each element's spin–orbit energy is Fe +0.007, Ni −0.033, Cu +0.004. That splits what two elements cause together equally between them, and would add up to the first part if second order were exact.", "Orbital moments are means over a site's atoms, projected on orthogonalised (Löwdin) atomic orbitals, in second variation, and positive where parallel to the atom's spin.", "The dipolar part is summed over the spin density of the run without spin–orbit coupling. It leaves out each atom's field on itself, taking an atom to be all the points that lie nearest to it.", "In its projected form, r²SCAN sees the spin density only along the direction that is being tested, so a tilt of the spins away from that direction has no exchange field.", "The finest k-mesh has 2,592 points. The directions' energies are summed on it by tetrahedra, which have no smearing but converge more slowly with the k-mesh. The density, the spin and orbital moments and the elements' shares have a Gaussian smearing of 0.1 eV. The PAW data and the cutoff, of 561 eV, are the defaults of the DFT code.", "The remaining notes are on the crystal's structure and ground state.", "The magnetic order is undecided, since the lowest states are too close to rank with confidence."]}, "run_times": {"this_property": ["r²SCAN single point (12 atoms, 324 k-points, spin-polarised): 27 s on 4 vCPUs (Intel Xeon).", "NumPy and SciPy, dipolar sum over the spin density: 5 s on 4 vCPUs (Intel Xeon).", "r²SCAN single point with force-theorem magnetic anisotropy, continued from the converged state, 2 runs (12 atoms, 324 k-points, spin-polarised): 2.4 min and 7.2 min (2,592-point k-mesh for the non-self-consistent bands) on 4 vCPUs (Intel Xeon).", "Together these used 41 vCPU-minutes."]}}